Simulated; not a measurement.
{"formula": "BaTiSe3", "space_group": "Cc", "property": "relaxed structure and formation energy", "method": {"name": "r²SCAN+rVV10", "program": "dft"}, "notes": ["The hull is built from a list of measured and predicted phases of these elements, in the same method. Most of those were relaxed by a learned potential and then loosely by DFT, which in a few left the potential's cell as it was.", "In our tests the cohesive energies of 22 transition metals missed by 0.4 eV per atom on average, and a compound carries its elements' errors in proportion.", "A label such as Se1 counts that element's sites, in the structure's order.", "The formation energy is relative to bcc Ba, ω-Ti (lower in r²SCAN+rVV10 than its usual form) and trigonal Se."], "caution": "Some of these results are doubtful; see the notes after them.", "values": {"formation_energy_eV_per_atom": -1.779, "energy_above_hull_meV_per_atom": 0, "cohesive_energy_eV_per_atom": 4.83, "band_gap_eV": 0.22, "gap_is_direct": true, "least_direct_gap_eV": 0.22, "density_g_per_cm3": 5.37, "volume_Å3_per_atom": 26.12, "magnetic_order": "none", "dimensions_of_bonding": 3, "is_polar": true, "nearest_neighbours_Å": {"Ti–Se": 2.38, "Ba–Se": 3.31}, "neighbours": {"Ba": "12 Se at 3.31 to 4.13 Å and 2 Ti at 4.07 and 4.12 Å [BaSe₁₂ anticuboctahedron]", "Ti": "6 Se (5 at 2.38 to 2.55 and 1 at 2.91 Å) and 2 Ti at 3.11 Å [TiSe₆ octahedron, uneven bonds, angles 81 to 102°]", "Se1": "2 Ti at 2.38 and 2.91 Å (71° apart) and 4 Ba at 3.49 to 3.67 Å", "Se2": "2 Ti at 2.53 and 2.54 Å (76° apart) and 4 Ba (3 at 3.33 to 3.56 and 1 at 4.13 Å)", "Se3": "2 Ti at 2.54 and 2.55 Å (75° apart) and 4 Ba (3 at 3.31 to 3.54 and 1 at 4.07 Å)"}, "lowest_mixture_of_other_formulas": [{"formula": "Ba2TiSe4", "space_group": "P2_1/m", "share_of_atoms": 0.7, "formation_energy_eV_per_atom": -1.971, "structure_is_from": "Alexandria"}, {"formula": "TiSe2", "space_group": "P-3m1", "share_of_atoms": 0.3, "formation_energy_eV_per_atom": -1.304, "structure_is_from": "the Materials Project"}], "energy_above_that_mixture_meV_per_atom": -8}, "measured": ["Measured on BaTiSe3 (P31c): band gap 0.2 eV (lowest absorption edge in polarised infrared transmission)."], "structure": {"cell": {"a": 7.051, "b": 12.203, "c": 6.127, "beta": 97.67}, "sites": [["Ba", "4a", 0, 0.1719, 0], ["Ti", "4a", 0.0049, 0.4783, 0.7195], ["Se", "4a", 0.0009, 0.3235, 0.4831], ["Se", "4a", 0.2538, 0.0779, 0.4602], ["Se", "4a", 0.2575, 0.4218, 0.0374]], "relaxed_in": "r²SCAN+rVV10", "before_relaxation": {"source": "a calculated one from the Open Quantum Materials Database", "space_group": "Cc", "cell": {"a": 7.103, "b": 12.266, "c": 6.137, "beta": 97.19}, "sites": [["Ba", "4a", 0, 0.1714, 0], ["Ti", "4a", 0.0057, 0.4773, 0.7193], ["Se", "4a", 0.0016, 0.3227, 0.48], ["Se", "4a", 0.2547, 0.078, 0.4626], ["Se", "4a", 0.258, 0.4215, 0.0344]]}}, "notes_on_the_results": {"notes": ["DFT reaches this structure both by itself and after a learned potential has taken the relaxation's first steps. No distortion of lower symmetry was looked for, except any that an order of spins or orbitals brings, so the crystal may be unstable against one.", "With a gap as narrow as this crystal's, r²SCAN+rVV10 can put the wrong valley lowest, as it does in Ge.", "Through its 12 Se, Ba shares faces with 8 Ba and 6 Ti, and corners with 6 Ba and 6 Ti. Through its 6 Se, Ti shares faces with 6 Ba and 2 Ti, and corners with 6 Ba.", "Another structure of this formula, one from the Materials Project in space group P6_3/mmc, lies 12 meV per atom above the crystal.", "No lower state came from starting with parallel or opposed spins.", "The band gap is direct, at Γ.", "In r²SCAN+rVV10, a gap as narrow as this crystal's is often half the real one, or less."], "on_the_method": {"known_error": "On compounds with a large volume per atom in our tests, it missed measured formation enthalpies by 0.06 eV per atom and volumes by 1.7% on average. Its competing phases and elements may have used any of our builds. Put on one zero, their energies agreed within 0.13 meV per atom in nine of ten, but about one magnetic run in fifty ended in another state."}}, "run_times": {"relaxation_and_ground_state": ["The learned potential PET-MAD, first guess at the structure, which DFT may not use (10 atoms): 15 s on 4 vCPUs (AMD EPYC).", "r²SCAN+rVV10 single point, 5 runs (10 atoms): from 25 s (36 k-points, spin-polarised) to 58 s (135 k-points) on 4 vCPUs (Intel Xeon), summing to 3.3 min.", "r²SCAN+rVV10 single point, 3 runs (10 atoms): from 9 s to 15 s (both of those: 192 k-points) on 16 vCPUs, summing to 38 s.", "r²SCAN+rVV10 relaxation, 2 runs (10 atoms): 11 s (36 k-points, 5 steps) and 25 s (80 k-points, 8 steps) on 16 vCPUs (Intel Xeon).", "r²SCAN+rVV10 single point with band energies (10 atoms, 96 k-points, bands at 156 k-points): 85 s on 16 vCPUs (Intel Xeon).", "r²SCAN+rVV10 single point with band energies (10 atoms, 96 k-points, bands at 5 k-points): 34 s on 4 vCPUs (Intel Xeon).", "Together these used 59 vCPU-minutes."]}}